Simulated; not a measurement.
{"formula": "Zr2O", "space_group": "P312", "property": "orbital make-up of the electronic states", "method": {"name": "r²SCAN, with Löwdin's projections of the states", "program": "our DFT code", "known_error": "In our tests on 61 crystals, our DFT code and VASP agreed within 0.05 eV on a centre and 1 point on a share nine times in ten, but another choice of orbitals often changes a share by 10 to 60% of itself, and typically moves a centre by 0.1 eV, or by 0.3 for an early metal's d and 0.7 for a metal's p."}, "notes": ["Our DFT code projects the states on free atoms' orbitals, made orthogonal by Löwdin's method, and our own script averages over energy, so counts and shares are approximate.", "A shell's centre is the mean energy of the middle 80% of its filled states, over all its element's atoms, and its marks are the means around their 10% and 90% points. Its count includes its share of the bonds, so a formally empty shell has one too.", "What a shell has below the lowest energy that is counted, as in the 2s bands of N, O and F, is left out, so its count can be short.", "Energies are from the Fermi level, and states are counted down to −12 eV. A shell may have gaps between its marks, so its centre is a mean and needn't be a level. Weight in a distant band can pull a mark far out, and the centre too.", "Densities of states are of both spins, and are converged to about 5%, except beside narrow peaks and in dips. Those at the Fermi level are averaged over about 0.1 eV, so beside a steep edge they take in its tail.", "The rest of the states lies in shells that aren't named, such as most elements' outer s, or in no orbital, as between the atoms. Most metals' empty p shells aren't projected on, so their neighbours' counts and shares take in part of that weight."], "values": {"filled_shells": {"Zr 4d": {"electrons_per_atom": 2.8, "centre_eV": -2.13, "lower_mark_eV": -7.2, "upper_mark_eV": -0.6}, "O 2p": {"electrons_per_atom": 4.8, "centre_eV": -7.13, "lower_mark_eV": -7.9, "upper_mark_eV": -5.8}}, "states_at_the_fermi_level_per_eV_per_atom": 0.39, "mean_states_per_eV_per_atom_in_ranges_from_the_fermi_level": {"−1.5 to 0 eV": 0.64, "−0.3 to 0 eV": 0.27, "0 to 0.3 eV": 0.49, "0 to 1.5 eV": 0.58}, "shares_at_the_fermi_level_percent": {"Zr 4d": 87, "O 2p": 4, "the rest": 9}, "states_at_the_fermi_level_per_eV_per_atom_of_its_element": {"Zr 4d": 0.51, "O 2p": 0.045}}, "structure": {"cell": {"a": 5.654, "c": 10.418}, "sites": [["Zr", "6l", 0.0098, 0.3342, 0.8712], ["Zr", "6l", 0.3337, 0.0001, 0.3741], ["O", "1a", 0, 0, 0], ["O", "1b", 0, 0, 0.5], ["O", "1c", "1/3", "2/3", 0], ["O", "1f", "2/3", "1/3", 0.5], ["O", "2h", "1/3", "2/3", 0.2575]], "relaxed_in": "r²SCAN", "starting_structure": "a calculated one from the Materials Project"}, "ground_state": {"method": "r²SCAN", "program": "our DFT code", "energy_above_hull_meV_per_atom": 28, "magnetic_order": "none"}, "notes_on_the_results": {"notes": ["Within 1.5 eV of the Fermi level the density of states, per eV and atom and averaged over about 0.1 eV, is highest (0.97) at the lower end of that range. Within 1.5 eV of the Fermi level it is lowest (0.25) at −0.15 eV.", "The remaining notes are on the crystal's structure and ground state.", "The crystal lies 28 meV per atom above another structure of this formula, one from OQMD in space group P-31m."]}, "run_times": {"this_property": ["Our DFT code, r²SCAN single point with density of states (18 atoms, 196 k-points, 1,372-point k-mesh for the density of states): 49 s on 16 vCPUs (AMD EPYC)."]}}